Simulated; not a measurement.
{"formula": "Y5Sc3", "space_group": "Cmmm", "property": "electric field gradients and quadrupole couplings", "method": {"name": "r²SCAN", "program": "dft", "known_error": "In our tests on 74 crystals, none a known magnet or with a U, 83 quadrupole couplings lay typically 10% from the measured ones, but small ones can be far off, and in four salts with nearly degenerate d orbitals Fe's Mössbauer splittings were mostly 1.6 to 3 times too large."}, "notes": ["The gradients are for atoms at rest. Vzz is the tensor's principal value of largest size. A coupling is the size of eQVzz/h, for the isotope's tabulated quadrupole moment Q (Stone, IAEA, INDC(NDS)-0833, 2021). A site's number counts its element's sites in the structure's order.", "The gradients are those of the magnetic state, whose order, uneven filling of the orbitals or slight distortion can give a site a gradient or an asymmetry that the structure's symmetry forbids. Where it makes a site's atoms differ, the largest is given. An NQR line leaves out the hyperfine field of that order, which would split it.", "The remaining notes are on the crystal's structure and ground state.", "r²SCAN can give a metal moments that are too large, or that the real one lacks, and can choose the wrong order."], "caution": "Some of these results are doubtful; see the notes after them.", "structure": {"cell": {"a": 9.49, "b": 10.187, "c": 5.077}, "sites": [["Y", "2a", 0, 0, 0], ["Y", "4e", 0.25, 0.25, 0], ["Y", "4h", 0.2568, 0, 0.5], ["Sc", "2b", 0.5, 0, 0], ["Sc", "4j", 0, 0.2545, 0.5]], "relaxed_in": "r²SCAN", "starting_structure": "a calculated one from the Alexandria database"}, "values": {"sites": {"Y1": {"Vzz_1e21_V_per_m2": 2.16, "asymmetry": 0.45}, "Y2": {"Vzz_1e21_V_per_m2": 2.12, "asymmetry": 0.08}, "Y3": {"Vzz_1e21_V_per_m2": -1.04, "asymmetry": 0.59}, "Sc1": {"Vzz_1e21_V_per_m2": 0.58, "asymmetry": 0.76, "Vzz_axis": "along a", "isotope": "45Sc", "quadrupole_coupling_size_MHz": 3.1, "highest_NQR_line_MHz": 0.624}, "Sc2": {"Vzz_1e21_V_per_m2": 0.49, "asymmetry": 0.13, "Vzz_axis": "along a", "isotope": "45Sc", "quadrupole_coupling_size_MHz": 2.61, "highest_NQR_line_MHz": 0.558}}}, "ground_state": {"method": "r²SCAN", "program": "dft", "energy_above_hull_meV_per_atom": 86, "magnetic_order": "antiferromagnetic"}, "notes_on_the_results": {"notes": ["At Y1, Y2 and Y3, a coarser mesh of k-points may change the gradient by up to a quarter, or by 0.04 × 10²¹ V/m² where it is small."]}, "run_times": {"this_property": ["r²SCAN single point with electric field gradients, 2 runs (16 atoms, spin-polarised): 1.8 min (200 k-points) and 5.2 min (400 k-points) on 16 vCPUs (Intel Xeon)."]}}